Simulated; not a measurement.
{"formula": "Lu2O2(O2)", "space_group": "C2/m", "property": "point defect", "of": {"defect": "Cl on O's site", "site": ["O", "4i", 0.4042, 0, 0.5478]}, "method": {"name": "r²SCAN supercell at one k-point, searched from several starting structures in PBEsol, corrected for its size, and set against HSE06's band edges", "program": "VASP 6.6.1, with our DFT code for the band edges and the permittivity, and pydefect 0.10.1 for the correction"}, "notes": ["Charges from +1 to −1 were calculated, in a supercell of 72 atoms whose images lie 9.5 Å apart. There, at one mean-value k-point, away from Γ, VASP relaxed twelve defect structures with PBEsol, and then, with r²SCAN, the best at each charge that the defect held. A relaxation stops, often at its first step in the second functional, once it is predicted to gain under 4 meV more in the first or 8 meV in the second, and that gain is counted. One that runs out of steps may have up to 50 meV left. The size correction (after Kumagai and Oba) uses a static permittivity of 10.1 to 11.4 by axis. Of two sites it is on the one that is lowest at a charge of +1, by 0.28 eV in PBEsol. Its other charges were started only there, and on another site its levels may differ.", "The remaining notes are on the crystal's structure and ground state.", "The gap in r²SCAN is typically 20 to 30% too narrow, by our tests."], "caution": "Some of these results are doubtful; see the notes after them.", "values": {"host_band_gap_eV": 5.93, "stable_charges": [1, 0, -1], "transition_levels": [{"charges": "+1/0", "above_valence_band_eV": 2.3, "below_conduction_band_eV": 3.63}, {"charges": "0/-1", "above_valence_band_eV": 2.92, "below_conduction_band_eV": 3.01}], "formation_energy_with_fermi_level_at_valence_band_top_eV": {"+1": 1.97, "0": 4.28, "-1": 7.2}, "formation_energy_with_fermi_level_in_mid_gap_eV": 4.23, "growth_for_these_energies": {"chemical_potentials_from_elements_at_0_K_eV": {"Cl": -1.2, "O": 0.0}, "in_equilibrium_with": ["the phases into which the crystal would decompose, in its place", "Cl₂ gas at 1000 K and 1 bar"]}, "unpaired_electrons": {"+1": 0, "0": 1, "-1": 0}, "capture_of_a_carrier": {"charge_before": 0, "captures": "electron", "zero_phonon_line_eV": 3.01, "relaxation_energy_eV": 1.34, "mean_phonon_energy_meV": 52, "huang_rhys_factor": 25.5, "classical_barrier_to_nonradiative_capture_eV": 0.52, "emission_peak_if_radiative_eV": 1.67, "emission_width_at_300_K_eV": 0.71}}, "structure": {"cell": {"a": 6.762, "b": 3.577, "c": 6.035, "beta": 95.77}, "sites": [["Lu", "4i", 0.1795, 0, 0.2278], ["O", "4i", 0.1454, 0, 0.8535], ["O", "4i", 0.4042, 0, 0.5478]], "relaxed_in": "r²SCAN", "starting_structure": "a calculated one from the Alexandria database"}, "ground_state": {"method": "r²SCAN", "program": "our DFT code", "energy_above_hull_meV_per_atom": 25, "magnetic_order": "none"}, "notes_on_the_results": {"notes": ["Aligned by the mean electrostatic potential, HSE06's valence-band top lies 0.93 eV below r²SCAN's, and its conduction-band bottom 0.72 eV above r²SCAN's, whose gap is 4.28 eV with the supercell's settings. Unless it is said below, a deep level stays put while those edges move, so its depth changes by that edge's shift.", "At a charge of +1, it has 1 O at 1.63 Å, where O had 1 O at 1.47 Å. At a charge of 0, with one unpaired electron and 79% of the atoms' spin on one O and one Cl, it has 1 O at 2.08 Å and 3 Lu at 2.50 to 2.53 Å, where O had 1 O at 1.47 Å and 3 Lu at 2.34 Å. At a charge of −1, it has 4 O at 2.37 to 2.82 Å and 3 Lu at 2.51 Å, where O had 4 O at 1.47 to 2.76 Å and 3 Lu at 2.34 Å, and one O atom has moved 1.0 Å away from the defect's site.", "By these energies the crystal can't form from O₂ at 1000 K and 1 bar (−1.10 eV for O), so, of the growths that its competing phases allow, the one that needs the least of that gas is taken, whether or not it is the best. These energies put the crystal 20 meV per atom above its competing phases of other formulas, which is within the functional's error, so it is taken as level with them, which narrows the chemical potentials' range or fixes them.", "At a charge of 0 the defect can capture an electron from the conduction-band bottom, which frees 3.01 eV. The atoms then move, by 3.4 amu^½ Å in mass-weighted distance, and give 1.34 eV to phonons, so the emission peaks at 1.67 eV. Of that relaxation, 0.31 eV is the correction for the cell's size, mostly for the ions' polarisation beyond it. The motion and its forces are only those within the cell. By the forces that set off that motion, the phonons' mean energy is 52 meV, and so the Huang–Rhys factor is 26. That makes the band 0.62 eV wide at half its height in the cold, and 0.71 eV at 300 K. The two states' parabolas cross 0.52 eV up, which is the classical barrier to capture without light. Any error in HSE06's gap passes into these energies. Stiff modes rule the phonons' mean energy, so the Huang–Rhys factor is a lower bound. The electron is taken from its band's edge, though by this method it first traps itself in this crystal, by 2.67 eV, which would lower the zero-phonon line by as much. In our tests in GaN, this method's emission peaks were 0.15 to 0.9 eV too low.", "Only the nearest neighbours are listed, so longer bonds may be left out. HSE06 often makes so wide a gap too narrow, by a few tenths of an eV or, in the widest, by over 2 eV, so levels may lie further from one edge or both than is given, and one just inside the true gap may be missed. The edges' error also passes into the formation energies of charged states, and of those with a shallow or localised carrier."], "on_the_method": {"known_error": "Twenty donors' levels were 0.15 eV from measured ones on average, but the seven deeper than 0.1 eV were 0.4 off and the worst 1.4; formation energies were 0.5 eV off for Schottky and Frenkel pairs, nearly all in halides, and a like calculation of neutral oxygen vacancies was 0.8 eV off."}}, "run_times": {"this_property": ["Our DFT code, r²SCAN single point (6 atoms, 128 k-points): 6 s on 4 vCPUs (AMD EPYC).", "Our DFT code, HSE06 single point with band energies (6 atoms, 81 k-points, bands at 8 k-points): 38 s on 16 vCPUs (Intel Xeon).", "Our DFT code, r²SCAN single point with band energies (6 atoms, 256 k-points, bands at 4 k-points): 7 s on 4 vCPUs (Intel Xeon Platinum 8488C).", "Our DFT code, r²SCAN DFPT Γ-point phonons, permittivity and Born charges with their ground state (6 atoms, 128 k-points, further k-points of its own for the field's response): 11 s on 16 vCPUs (AMD EPYC).", "pydefect, finite-size charge corrections, 13 runs: 1 to 2 s each on 4 vCPUs, summing to 25 s.", "Its runs, timed or not, include those on the perfect crystal, and any on an element, but not those behind its hull of competing phases."]}}